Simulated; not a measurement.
{"formula": "PtSbS", "space_group": "P2_13", "property": "phonon-limited electrical resistivity", "method": {"name": "Harmonic phonons and their coupling to the electrons by linear response in r²SCAN, without spin–orbit coupling, and then the Boltzmann equation, whose result our own script scales to the converged plasma energy", "program": "dft", "known_error": "In our tests it gave 0.35 to 1.6 times the measured resistivities of 37 compounds, and typically 0.85 times."}, "notes": ["The mesh of phonons stands for a supercell 12 Å wide. The electrons' smearing of 0.4 eV, with which the phonons were calculated, can hide a weak charge-density wave. For the sums over the Fermi surface, the phonons and their coupling were interpolated onto a much denser mesh.", "The wire is a square one along an edge of the cubic cell, whose walls scatter every electron diffusely. Wires in other directions may differ: in our two tests on cubic metals, they gave up to 7% more in NiAl, and about twice as much in ReO₃.", "In our tests on 20 superconductors, λ in r²SCAN was typically 1.5 times the value inferred from experiment."], "caution": "Some of these results are doubtful; see the notes after them.", "values": {"resistivity_300K_microohm_cm": 75, "resistivity_rise_300K_percent_per_K": 0.36, "resistivity_77K_microohm_cm": 12, "resistivity_of_8nm_wire_along_best_of_three_axes_300K_microohm_cm": 130, "current_weighted_mean_free_path_300K_nm": 6.5, "drude_lifetime_300K_fs": 9.4, "electronic_thermal_conductivity_by_wiedemann_franz_300K_W_per_m_K": 9.8, "plasma_energy_eV": 2.6, "root_mean_square_fermi_speed_1e6_m_per_s": 0.31, "states_of_both_spins_at_fermi_level_per_eV_per_atom": 0.54, "electron_phonon_coupling_lambda": 0.61, "transport_electron_phonon_coupling": 0.59, "phonon_energy_below_which_half_of_the_transport_coupling_lies_meV": 15, "phonon_energy_below_which_half_of_the_resistivity_at_77K_lies_meV": 10}, "structure": {"cell": {"a": 6.244}, "sites": [["Pt", "4a", 0.2572, 0.2572, 0.2572], ["Sb", "4a", 0.6285, 0.6285, 0.6285], ["S", "4a", 0.8619, 0.8619, 0.8619]], "relaxed_in": "r²SCAN", "starting_structure": "a calculated one from the Materials Project"}, "ground_state": {"method": "r²SCAN", "program": "dft", "energy_above_hull_meV_per_atom": 29, "magnetic_order": "none"}, "notes_on_the_results": {"notes": ["The density of states is averaged over much less than 0.1 eV, and a mean over that range differs from it.", "In μΩ cm, the resistivity is 1207 times the transport coupling, λ_tr, over the square of the plasma energy in eV, times 0.95 for how fully 300 K excites the phonons, and times 0.77 for the rest: the current favours the states that scatter least, and the bands change within kT of the Fermi level. The rise with temperature and the value at 77 K are by Ziman's formula, which at 77 K lay 10 to 80% above the full Boltzmann equation in our tests.", "The mean free path isn't scaled to the converged plasma energy, and its convergence with the mesh for the Fermi surface wasn't checked. With an eighth of the points on the mesh for the Fermi surface, the resistivity comes out within 1%, and the wire's differs by under 1%. The density of states on the mesh for the Fermi surface is 6% below the converged one, so λ is probably about as much too low. The figure that is given for the states at the Fermi level is the converged one, and not the mesh's. The phonons' own mesh wasn't refined.", "The Fermi level lies on a narrow peak, where the density of states is 31% above its mean over about 0.2 eV either way. The smeared phonons don't feel that peak, and scattering would wash it out, so λ may be too high. Spin–orbit coupling is left out, which may matter with Pt."]}, "run_times": {"this_property": ["r²SCAN single point, 2 runs (12 atoms): 10 s (54 k-points) and 23 s (432 k-points) on 4 vCPUs (AMD EPYC).", "r²SCAN relaxation (12 atoms, 250 k-points, 3 steps): 10 s on 16 vCPUs (AMD EPYC).", "r²SCAN DFPT electron–phonon coupling with its ground state, Boltzmann resistivity and Eliashberg equations (12 atoms, 6×6×6 k-mesh, 2×2×2 q-mesh, 14×14×14 fine k- and q-mesh): 8.8 min on 60 vCPUs (Intel Xeon).", "Together these used 8.9 vCPU-hours."]}}